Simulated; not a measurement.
{"formula": "LiTi2(PO4)3", "space_group": "R-3c", "property": "lattice thermal conductivity", "of": {"temperature_K": 300}, "method": {"name": "the phonons' Boltzmann equation with three-phonon, four-phonon and isotope scattering, and wave-like tunnelling between branches, on forces from r²SCAN", "program": "The DFT code, phono3py 4.13 and FourPhonon 1.3, with our own scripts for the force constants", "known_error": "In our tests near 300 K, some in PBEsol, crystals that were too anharmonic for this method or had imaginary modes came out at 0.3 to 4 times the measured value."}, "notes": ["An element's sites are numbered in the order in which the structure lists them.", "Wavevectors q are in the reciprocal axes of the conventional cell.", "The remaining notes are on the crystal's structure and ground state.", "The gap in r²SCAN is typically 20 to 30% too narrow, by our tests."], "caution": "Some of these results are doubtful; see the notes after them.", "structure": {"cell": {"a": 8.546, "c": 20.785}, "sites": [["Li", "6b", 0, 0, 0], ["Ti", "12c", 0, 0, 0.1409], ["P", "18e", 0.2909, 0, 0.25], ["O", "36f", 0.0009, 0.1878, 0.1899], ["O", "36f", 0.0233, 0.1879, 0.9203]], "relaxed_in": "r²SCAN", "starting_structure": "a measured one from the Crystallography Open Database"}, "values": {"conductivity_W_per_m_K": null}, "ground_state": {"method": "r²SCAN", "program": "dft", "energy_above_hull_meV_per_atom": 0, "magnetic_order": "none"}, "notes_on_the_results": {"notes": ["The conductivity isn't settled, since the calculation gives its phonons a mean width of 20.9% of their frequencies, counting none as over 100%, which is too wide for the method, whose limit is 8%. That width may be the method's error, since the crystal has stiff bonds, with phonons up to 1251 cm⁻¹, and where such bonds swing, as in a molecular ion, this method can overstate four-phonon scattering. Without four-phonon scattering, whose calculated rates are unsure once they are so high, the mean width would be 6.6%. The fitted force constants give no imaginary phonon.", "The solution itself came to 1.39 W/(m K), as a mean over directions. That and the figures below may be far off, and count as no values. In our tests, crystals that were too anharmonic mostly came out at 0.4 to 0.9 times their measured conductivities, but CuI at 4 times. The force constants were fitted to the forces in 40 randomly displaced supercells, with Born charges found by perturbation theory with r²SCAN.", "By direction, the solution came to 1.48 W/(m K) in the plane of a and b, and 1.20 along c.", "The heat capacity is 2.22 MJ/(m³ K). In displacements as large as classical thermal motion's, the cubic forces are 13% of the harmonic ones. The strongest bonds set that figure, which says little of a loosely held atom. Over all the modes, most of which carry little heat, the phonons' widths are on average 20.9% of their frequencies, and would be 6.6% without four-phonon scattering. Four-phonon collisions make 43% of the scattering of those that carry the heat.", "Half of the heat is carried by phonons below 131 cm⁻¹, and nine tenths below 479, in a spectrum that reaches 1251 and whose widest gap runs from 687 to 977. Half is carried by free paths of over 1.2 nm, in modes that hold 1.5% of the heat capacity. Half is carried by phonons that are faster than 3.0 km/s, and half by those that live longer than 0.53 ps. These medians follow whichever modes still carry the heat, so more scattering can raise them.", "By frequency, in steps of 100 cm⁻¹ from zero, the shares of the heat are 46, 20, 10, 7, 8 and 4%, with 3% above 600. By branch, counted from the lowest at each wavevector, the first 6 carry 7, 26, 13, 0, 0 and 0%, and the other 102 together 54%.", "These are the 8 modes with the largest shares of the heat on this mesh of 225 wavevectors, each with its number of equivalent wavevectors, its frequency, speed and lifetime, and their joint share: branch 2 at q = (1/5, 0, 0), ×6, 44 cm⁻¹, 4.8 km/s, 5.1 ps, 13.3%; branch 3 at q = (1/5, 0, 0), ×6, 77 cm⁻¹, 7.4 km/s, 0.99 ps, 6.1%; branch 2 at q = (1/5, 0, 1/3), ×6, 51 cm⁻¹, 4.5 km/s, 2.8 ps, 5.3%; branch 3 at q = (1/5, 0, 1/3), ×6, 76 cm⁻¹, 5.6 km/s, 1.1 ps, 3.1%; branch 2 at q = (0, 1/5, 1/3), ×6, 45 cm⁻¹, 4.0 km/s, 1.9 ps, 2.9%; branch 1 at q = (1/5, 0, 0), ×6, 37 cm⁻¹, 3.5 km/s, 1.5 ps, 2.0%; branch 14 at q = (1/5, 1/5, 0), ×6, 133 cm⁻¹, 5.5 km/s, 0.91 ps, 2.0%; branch 1 at q = (0, 1/5, 1/3), ×6, 43 cm⁻¹, 3.8 km/s, 1.4 ps, 1.9%. The modes nearest Γ also stand for the longer waves that the mesh misses, so their shares, and those of the lowest frequencies, depend on the mesh. The four-phonon rates are sampled at random, so the lifetime and share of a mode that is scattered mostly that way can be far off.", "It would be 42% higher without four-phonon scattering, the same with one isotope of each element, and the same by relaxation times. Tunnelling between modes gives 67% of it, or 0.93 W/(m K), which is left out of the shares of the heat above. Our own correction for the longest sound waves, which phono3py's mesh samples poorly, gives 5% of the conductivity. In grains of 100 nm, whose walls scatter every phonon, it is 1.36 W/(m K), or 98% as much. That includes 0.93 W/(m K) of tunnelling, which was calculated again with the walls' scattering added to the modes' widths. Of the heat in those grains, tunnelling aside, half is carried below 134 cm⁻¹ and nine tenths below 481, and the lowest three branches carry 42%. With tunnelling, the conductivity within such a grain is 1.44 W/(m K) along a, 1.44 along b and 1.19 along c. Tunnelling isn't calculated again for the mean values without four-phonon scattering and with one isotope of each element, but is held at 0.93 W/(m K).", "By the fitted force constants, the lowest optical mode at Γ is 83 cm⁻¹, moving the atoms mostly perpendicular to c, with 60% of its kinetic energy on Li and 31% on O (23% on O1); and the lowest mode of the waves that double the cell, at q = (1/2, 0, 1/2), is 56 cm⁻¹, with 61% of its kinetic energy on O (31% on O1 and 30% on O2), 20% on P and 15% on Ti. A mode can be low because its atoms are heavy, so these shares needn't show which atom is held most loosely.", "At 300 K its phonons are strongly damped. Heat then also shifts their frequencies, which is left out, and can change the value by a third or more. The widths and the four-phonon share may be too high, and the conductivity too low, since the crystal has stiff bonds, with phonons up to 1251 cm⁻¹, and where such bonds swing, as in a molecular ion, this method can overstate four-phonon scattering.", "A separate calculation of its harmonic spectrum, by frozen waves, found no imaginary mode at its own wavevectors."]}, "run_times": {"this_property": ["Drawing of randomly displaced supercells: 3 s on 4 vCPUs (Intel Xeon).", "r²SCAN single point, 44 runs: from 8 s (108 atoms, 2 k-points) to 39 s (180 atoms, 4 k-points) on 16 vCPUs, summing to 14 min.", "r²SCAN DFPT permittivity and Born charges with their ground state (36 atoms, 50 k-points, further k-points of its own for the field's response): 29 s on 16 vCPUs (AMD EPYC).", "phono3py and FourPhonon, phonon Boltzmann transport with three-phonon scattering and randomly sampled four-phonon processes, after a fit of force constants to given forces (36 atoms, 225 three-phonon q-points): 7.8 min on 16 vCPUs (Intel Xeon).", "Together these used 6.0 vCPU-hours."]}}